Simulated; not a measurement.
{"material": "amorphous Hf₀.₉P₀.₁O₂.₀₅ on GaN", "family": "amorphous insulators on GaN and silicon carbide", "design": {"channel": "GaN", "host": "Hf", "guest": "P", "share": 0.1, "nitrogen": 0}, "what": "one cell of amorphous Hf₀.₉P₀.₁O₂.₀₅", "formula": "Hf32O74P4", "method": "Quenched from the melt with the learned potential PET-MAD, which also gave the vibrations, and relaxed with its cell in r²SCAN (our DFT code). The gap with vibrations is from one snapshot, so its difference from the gap at rest is noisy. A gap is at Γ. It passes over one filled level for every 20 anions, and up to as many empty ones that are spread over fewer than ten atoms. The optical permittivity is from r²SCAN in VASP.", "check_against_measurements": {"summary": "Barriers for holes were compared with 18 photoemission values from three groups, mostly of simple oxides on GaN. A change of insulator within one group's values was 0.63 eV off, against 1.03 eV for predicting no change, but among the metal oxides alone it was hardly better than predicting no change. Barriers for electrons failed the same check (1.6 eV off, no better than no change), and oxynitrides, the interface's own dipole and the other properties are unchecked.", "properties": {"barrier for holes": {"bar": "missed, with an error in a change of 0.63 eV, where 0.5 was allowed and predicting no change gives 1.03", "least_change_taken_as_resolved": "0.65 eV"}}, "failed": {"barrier for electrons": "an error in a change of 1.63 eV, against a bar of 0.50 and 1.60 for predicting no change"}}, "known_limit": "Against 12 measured cases on GaN and SiC, ten of this method's conduction edges were within about 0.8 eV, as often high as low. MgO's was about 3 eV too low, and that of an oxide of Al and Ti 1.5 eV too high. So a change in the barrier for electrons between insulators was no better than predicting none.", "caveats": ["By our own rule, a cell is partly crystallised if its cations' strongest Bragg peak is over half a perfect crystal's. Glassy ones have 0.15 to 0.4 of it, and some lie between.", "The hybrid's gaps of these glasses can miss those of real films by about 2 eV either way. Silica's is 9.9 eV against a measured 8.9 (Afanas'ev and Stesmans, 2000), and MgO's barriers on GaN are 2.3 eV for holes and 0.1 for electrons, against a measured 1.2 and 2.8 (Supardan and colleagues, 2019)."], "quench_ps": 14.4, "partly_crystallised": false, "density_g_cm3": 7.776, "optical_permittivity_zz": 3.71, "gap_ev": {"r2scan": 4.709, "hse06": 5.801, "dielectric_dependent_pbe0": 6.755, "dielectric_dependent_pbe0_with_vibrations": 6.336}, "cations": {"Hf": {"anions_around": 6.25, "median_bond_angstrom": 2.091}, "P": {"anions_around": 4.0, "median_bond_angstrom": 1.542}}, "largest_force_left_ev_angstrom": 0.039, "structure_from_learned_potential": {"lattice_angstrom": [[11.556, 0.0, 0.0], [0.0, 11.556, 0.0], [0.0, 0.0, 11.556]], "sites_fractional": [["O", 0.3651, 0.0386, 0.4522], ["Hf", 0.0411, 0.821, 0.1763], ["O", 0.9698, 0.2087, 0.7012], ["O", 0.1019, 0.2844, 0.4718], ["Hf", 0.0353, 0.9252, 0.8515], ["O", 0.5016, 0.4433, 0.357], ["Hf", 0.8715, 0.7181, 0.016], ["O", 0.1302, 0.6949, 0.2715], ["O", 0.0349, 0.6746, 0.5533], ["Hf", 0.218, 0.0155, 0.3514], ["O", 0.3837, 0.8466, 0.5819], ["O", 0.7547, 0.0536, 0.4315], ["O", 0.5794, 0.9985, 0.5251], ["Hf", 0.4394, 0.5411, 0.9807], ["O", 0.0413, 0.6595, 0.0828], ["O", 0.5657, 0.7676, 0.4934], ["O", 0.2318, 0.1603, 0.6381], ["Hf", 0.5957, 0.136, 0.3732], ["Hf", 0.1064, 0.2872, 0.6464], ["O", 0.964, 0.5115, 0.3672], ["O", 0.5027, 0.3759, 0.9905], ["Hf", 0.8343, 0.3768, 0.3053], ["Hf", 0.6096, 0.3908, 0.4826], ["O", 0.1566, 0.7386, 0.8791], ["Hf", 0.1239, 0.7176, 0.6887], ["O", 0.2961, 0.8525, 0.35], ["O", 0.2966, 0.6373, 0.6603], ["O", 0.5562, 0.6678, 0.993], ["Hf", 0.1855, 0.0548, 0.0836], ["Hf", 0.4592, 0.7146, 0.6621], ["O", 0.7727, 0.4559, 0.4563], ["O", 0.7177, 0.4683, 0.8877], ["O", 0.7527, 0.6096, 0.0893], ["O", 0.7256, 0.1069, 0.6387], ["O", 0.4171, 0.7755, 0.8187], ["P", 0.6504, 0.6674, 0.4623], ["O", 0.7317, 0.3573, 0.1646], ["P", 0.098, 0.2806, 0.3409], ["O", 0.4465, 0.2623, 0.7969], ["Hf", 0.4012, 0.2355, 0.63], ["O", 0.1178, 0.5565, 0.766], ["Hf", 0.7931, 0.762, 0.7084], ["Hf", 0.6169, 0.7056, 0.1597], ["O", 0.9211, 0.3417, 0.9284], ["O", 0.3712, 0.39, 0.1934], ["O", 0.1741, 0.1813, 0.2963], ["O", 0.5016, 0.2334, 0.4809], ["Hf", 0.4996, 0.9876, 0.139], ["Hf", 0.0659, 0.5314, 0.225], ["O", 0.1705, 0.8909, 0.7161], ["O", 0.2164, 0.8472, 0.1084], ["O", 0.5238, 0.1707, 0.2139], ["O", 0.4199, 0.0668, 0.6984], ["Hf", 0.098, 0.2961, 0.9738], ["O", 0.8357, 0.5944, 0.6947], ["O", 0.0501, 0.1426, 0.027], ["O", 0.6249, 0.9678, 0.8295], ["O", 0.6184, 0.7404, 0.7315], ["O", 0.092, 0.9815, 0.2257], ["O", 0.7698, 0.7765, 0.8857], ["O", 0.5062, 0.5511, 0.1665], ["O", 0.1512, 0.3352, 0.8141], ["O", 0.6605, 0.2062, 0.8553], ["Hf", 0.2728, 0.9895, 0.6151], ["O", 0.9304, 0.5694, 0.9215], ["O", 0.6371, 0.8601, 0.0831], ["Hf", 0.9137, 0.5556, 0.5272], ["Hf", 0.3016, 0.7335, 0.221], ["Hf", 0.5978, 0.3683, 0.8061], ["O", 0.7715, 0.69, 0.5122], ["O", 0.1988, 0.976, 0.9281], ["O", 0.2869, 0.3715, 0.6238], ["O", 0.5456, 0.3685, 0.6396], ["O", 0.3269, 0.6712, 0.0519], ["O", 0.9806, 0.431, 0.6309], ["Hf", 0.8808, 0.449, 0.7815], ["Hf", 0.4587, 0.8907, 0.4167], ["Hf", 0.1131, 0.5784, 0.9444], ["O", 0.9052, 0.0288, 0.8299], ["O", 0.4881, 0.1134, 0.0073], ["O", 0.2606, 0.2189, 0.0418], ["O", 0.9887, 0.863, 0.0047], ["O", 0.9191, 0.4632, 0.1676], ["O", 0.4624, 0.5209, 0.8016], ["O", 0.6996, 0.2739, 0.376], ["O", 0.8768, 0.7827, 0.1803], ["O", 0.1461, 0.985, 0.4964], ["O", 0.1139, 0.444, 0.0644], ["Hf", 0.8195, 0.1648, 0.7688], ["Hf", 0.2952, 0.8209, 0.948], ["Hf", 0.4259, 0.2554, 0.0918], ["P", 0.4295, 0.4888, 0.2583], ["O", 0.5867, 0.5706, 0.5307], ["O", 0.5637, 0.9738, 0.3032], ["O", 0.6565, 0.6543, 0.3314], ["O", 0.3378, 0.5755, 0.2987], ["O", 0.4433, 0.9015, 0.9923], ["O", 0.3352, 0.0322, 0.1857], ["Hf", 0.5219, 0.0986, 0.84], ["Hf", 0.2873, 0.4862, 0.7499], ["O", 0.1486, 0.3919, 0.2902], ["O", 0.7648, 0.3387, 0.7195], ["Hf", 0.5865, 0.8181, 0.9008], ["O", 0.9671, 0.7943, 0.7531], ["Hf", 0.8022, 0.4434, 0.0401], ["P", 0.7117, 0.0085, 0.5479], ["O", 0.2765, 0.5018, 0.9233], ["O", 0.471, 0.7899, 0.2347], ["O", 0.7704, 0.902, 0.5987], ["O", 0.9696, 0.265, 0.3052]]}, "structure_after_r2scan": {"lattice_angstrom": [[11.035, -0.021, 0.062], [-0.021, 11.812, 0.29], [0.062, 0.29, 11.508]], "sites_fractional": [["O", 0.3681, 0.0423, 0.4411], ["Hf", 0.0264, 0.8065, 0.166], ["O", 0.9075, 0.2538, 0.7436], ["O", 0.0788, 0.2676, 0.4854], ["Hf", 0.0514, 0.9074, 0.8407], ["O", 0.5091, 0.4418, 0.3634], ["Hf", 0.8807, 0.693, 0.9876], ["O", 0.1248, 0.6869, 0.2668], ["O", 0.0359, 0.6769, 0.5509], ["Hf", 0.2093, 0.0074, 0.3452], ["O", 0.3921, 0.8566, 0.5746], ["O", 0.7648, 0.0587, 0.4078], ["O", 0.5902, 0.9971, 0.5204], ["Hf", 0.4517, 0.5456, 0.9937], ["O", 0.0464, 0.6506, 0.0751], ["O", 0.5753, 0.775, 0.4788], ["O", 0.209, 0.1503, 0.652], ["Hf", 0.5787, 0.1531, 0.3907], ["Hf", 0.0814, 0.2808, 0.6637], ["O", 0.9746, 0.4991, 0.3741], ["O", 0.5165, 0.3807, 0.9959], ["Hf", 0.823, 0.3795, 0.3197], ["Hf", 0.608, 0.3957, 0.5221], ["O", 0.1714, 0.7317, 0.8742], ["Hf", 0.1389, 0.7085, 0.6807], ["O", 0.2978, 0.8468, 0.3533], ["O", 0.3153, 0.6366, 0.6445], ["O", 0.5476, 0.698, 0.9938], ["Hf", 0.1866, 0.0381, 0.0744], ["Hf", 0.4731, 0.7257, 0.6494], ["O", 0.7632, 0.4746, 0.4544], ["O", 0.7185, 0.4488, 0.8853], ["O", 0.743, 0.6008, 0.0581], ["O", 0.7507, 0.1046, 0.6143], ["O", 0.4271, 0.7812, 0.8087], ["P", 0.6555, 0.67, 0.4567], ["O", 0.7176, 0.3482, 0.1844], ["P", 0.0902, 0.2727, 0.3535], ["O", 0.427, 0.2565, 0.819], ["Hf", 0.3746, 0.2392, 0.6528], ["O", 0.1386, 0.5531, 0.763], ["Hf", 0.8123, 0.7536, 0.6858], ["Hf", 0.6485, 0.7187, 0.1522], ["O", 0.9078, 0.3365, 0.9631], ["O", 0.3789, 0.4196, 0.1779], ["O", 0.162, 0.1714, 0.3107], ["O", 0.4985, 0.2385, 0.5224], ["Hf", 0.5099, 0.9762, 0.1311], ["Hf", 0.0708, 0.5198, 0.2246], ["O", 0.1834, 0.8791, 0.708], ["O", 0.2197, 0.8408, 0.103], ["O", 0.4887, 0.2161, 0.2569], ["O", 0.4168, 0.0705, 0.71], ["Hf", 0.083, 0.2834, 0.9943], ["O", 0.8353, 0.585, 0.694], ["O", 0.0419, 0.1229, 0.0293], ["O", 0.6538, 0.9948, 0.8301], ["O", 0.6328, 0.7679, 0.715], ["O", 0.085, 0.9602, 0.2203], ["O", 0.7787, 0.774, 0.8687], ["O", 0.5309, 0.5631, 0.1714], ["O", 0.1218, 0.3137, 0.8334], ["O", 0.6523, 0.2111, 0.8405], ["Hf", 0.2764, 0.9928, 0.6095], ["O", 0.9431, 0.5522, 0.9069], ["O", 0.6481, 0.8749, 0.0668], ["Hf", 0.9178, 0.5522, 0.5261], ["Hf", 0.3031, 0.7351, 0.2265], ["Hf", 0.5756, 0.3754, 0.8097], ["O", 0.782, 0.693, 0.5057], ["O", 0.2071, 0.9657, 0.9188], ["O", 0.2443, 0.3668, 0.6428], ["O", 0.4681, 0.4024, 0.6547], ["O", 0.3198, 0.6597, 0.0542], ["O", 0.9821, 0.4289, 0.6315], ["Hf", 0.8659, 0.4271, 0.7821], ["Hf", 0.4668, 0.9001, 0.4055], ["Hf", 0.1302, 0.5655, 0.943], ["O", 0.933, 0.02, 0.7999], ["O", 0.5154, 0.1289, 0.0361], ["O", 0.2585, 0.2082, 0.0543], ["O", 0.9872, 0.8488, 0.996], ["O", 0.9058, 0.4744, 0.1753], ["O", 0.487, 0.5387, 0.8151], ["O", 0.6956, 0.2808, 0.4133], ["O", 0.8486, 0.7578, 0.1608], ["O", 0.1418, 0.9816, 0.4966], ["O", 0.1185, 0.4363, 0.0716], ["Hf", 0.7949, 0.1215, 0.7748], ["Hf", 0.3088, 0.8118, 0.9447], ["Hf", 0.4241, 0.2632, 0.1065], ["P", 0.4452, 0.4973, 0.2613], ["O", 0.581, 0.584, 0.5363], ["O", 0.5654, 0.0016, 0.2923], ["O", 0.6644, 0.6586, 0.3271], ["O", 0.3509, 0.5828, 0.3036], ["O", 0.45, 0.936, 0.9562], ["O", 0.336, 0.0198, 0.1831], ["Hf", 0.5097, 0.0962, 0.8601], ["Hf", 0.3149, 0.4885, 0.7397], ["O", 0.155, 0.3799, 0.3037], ["O", 0.7041, 0.3831, 0.6761], ["Hf", 0.6006, 0.8304, 0.8832], ["O", 0.9794, 0.7766, 0.7536], ["Hf", 0.7885, 0.4299, 0.0513], ["P", 0.7319, 0.0089, 0.5272], ["O", 0.2944, 0.489, 0.9167], ["O", 0.4815, 0.8048, 0.2207], ["O", 0.7966, 0.9039, 0.5779], ["O", 0.9601, 0.2678, 0.3047]]}, "run_times": ["r²SCAN and HSE06 on the channel's crystal in our DFT code (4 atoms): 11 s on 16 vCPUs (Intel Xeon).", "melt, quench and vibrations of the glass with PET-MAD, 6 runs (110 atoms): 2,249 to 2,726 s each on 4 vCPUs (AMD EPYC).", "r²SCAN relaxation of the glass in our DFT code, 6 runs (110 atoms): 255 to 842 s each on 16 vCPUs (AMD EPYC).", "levels of the glass in our DFT code, once with HSE06 and twice with dielectric-dependent PBE0, 6 runs (110 atoms): 584 to 987 s each on 16 vCPUs (AMD EPYC, Intel Xeon).", "melt and quench of the insulator on the channel with PET-MAD, 10 runs (287 atoms): 633 to 1,623 s each on 16 vCPUs (AMD EPYC, Intel Xeon).", "r²SCAN relaxation of the stack in our DFT code, 10 runs (377 atoms): 579 to 1,246 s each on 16 vCPUs (AMD EPYC)."]}